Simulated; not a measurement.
{"material": "amorphous Ta₁O₁.₈₂N₀.₄₅ on monolayer WS₂", "family": "amorphous insulators on monolayer channels", "design": {"channel": "WS2", "host": "Ta", "guest": null, "share": 0.2, "nitrogen": 0.2}, "what": "one periodic stack of amorphous Ta₁O₁.₈₂N₀.₄₅ and monolayer WS₂, with two interfaces", "formula": "Ta34W12H8N16O65S24", "method": "A stack is periodic, with one perfect trigonal prismatic sheet of 12 formula units between the two faces of a film of the insulator. The film was melted and quenched alone by the learned potential PET-MAD, with every mass set to 25 u, and four hydrogens on each face, which extra anions balance (two H₂O in an oxide). Restraints kept it within 21 Å, the anions apart, and each hydrogen on an anion near its face. That potential, with D3's dispersion, laid the sheet on the film and set the stack's height. Then r²SCAN+rVV10 relaxed its atoms for up to about eight steps at Γ, and r²SCAN at one other k-point lined up the sheet and the film's middle by the potentials at their atoms. The insulator's edges are medians over 6 cells of the glass alone, which PET-MAD quenched and r²SCAN relaxed. They are from PBE0 with 1/ε∞ of exact exchange, in one snapshot of PET-MAD's zero-point and 300 K vibrations. The sheet is cut from the 2H crystal, as r²SCAN+rVV10 relaxes that. Its edges are the free sheet's in HSE06, each moved as spin–orbit coupling moves r²SCAN's. The code is our DFT code, but for the crystal, the spin–orbit shifts and the glass's ε∞, which are VASP's.", "check_against_measurements": {"summary": "This method failed its check, against 20 barriers for holes by photoemission on MoS₂ and WS₂ of one or more layers. A change of insulator was 1.31 eV off (root mean square), where 0.5 was allowed and predicting no change gives 1.28. The values were 1.0 eV off, and the worst, one each of TiO₂ and ZnO, 2.5 eV. Three changes of channel on silica were 0.95 eV off, against 0.57. Six conduction edges by internal photoemission were from 0.4 eV too low to 1.4 eV too high. These figures are from before hydrogen was tethered to the anions in the melt. The channel's gap, which the barrier for electrons subtracts, is unchecked, as are the density, the permittivity and the bonds.", "properties": {}}, "caveats": ["The barriers rest on the dipoles of the film's faces, which the potential and the assumed amount of hydrogen set, and the standard errors leave that out. The potential feels no long-range field, and nothing keeps a film unpolarised. So a stack's barriers are for the film's middle, between faces whose own can differ by 2 eV. An insulator that is grown on a sheet may meet it quite differently, and its screening of the sheet's gap isn't included.", "A stack has a gap if r²SCAN gives it over 0.3 eV at its one k-point. The others are averaged in, and the mean is unsound if they are the majority.", "By our own rule, a cell is partly crystallised if its cations' strongest Bragg peak is over half a perfect crystal's. Glassy ones have 0.15 to 0.4 of it, and some lie between.", "The hybrid's gaps of these glasses can miss those of real films by about 2 eV either way. Silica's is 9.9 eV against a measured 8.9 (Afanas'ev and Stesmans, 2000).", "The quick quench leaves defects in some films, such as molecules of water, or silicon with under four anions."], "this_stack": {"electron_barrier_ev": 0.274, "hole_barrier_ev": 1.81, "r2scan_gap_at_one_k_point_ev": 1.851}, "mean_of_all_stacks": {"electron_barrier_ev": 0.338, "hole_barrier_ev": 1.748, "percent_with_a_gap": 100.0}, "partly_crystallised": false, "strongest_bragg_peak_of_the_cations": 0.315, "closest_pair_across_without_hydrogen": {"atoms": "S–O", "angstrom": 2.84}, "hydrogens_on_no_anion": 0, "oxygens_with_two_or_more_hydrogens": 1, "quench_ps": 14.1, "structure_from_learned_potential": {"lattice_angstrom": [[10.97, 0.0, 0.0], [-5.485, 9.5, 0.0], [0.0, 0.0, 27.272]], "sites_fractional": [["W", 0.14, 0.6558, 0.0586], ["S", 0.8078, 0.3227, 0.9998], ["S", 0.808, 0.3244, 0.1143], ["W", 0.3079, 0.99, 0.0576], ["S", 0.9761, 0.6574, 1.0], ["S", 0.9725, 0.6569, 0.1148], ["W", 0.1417, 0.1574, 0.0565], ["S", 0.8094, 0.8252, 0.9992], ["S", 0.8069, 0.8228, 0.1137], ["W", 0.3078, 0.4901, 0.0567], ["S", 0.9742, 0.1572, 0.9996], ["S", 0.9752, 0.1568, 0.1142], ["W", 0.474, 0.8233, 0.0575], ["S", 0.1409, 0.4914, 0.0002], ["S", 0.1418, 0.4893, 0.115], ["W", 0.4738, 0.323, 0.056], ["S", 0.1423, 0.9899, 0.9996], ["S", 0.1413, 0.9911, 0.1141], ["W", 0.6417, 0.6581, 0.0555], ["S", 0.3077, 0.3239, 0.999], ["S", 0.3087, 0.3238, 0.1137], ["W", 0.8088, 0.9905, 0.057], ["S", 0.4739, 0.6586, 0.9992], ["S", 0.4761, 0.6568, 0.1134], ["W", 0.6415, 0.1574, 0.0574], ["S", 0.3049, 0.8209, 0.0018], ["S", 0.3087, 0.8243, 0.1155], ["W", 0.8084, 0.4906, 0.0566], ["S", 0.4746, 0.1548, 0.9998], ["S", 0.4751, 0.1585, 0.1143], ["W", 0.9746, 0.8235, 0.057], ["S", 0.6417, 0.4903, 0.9986], ["S", 0.6398, 0.4917, 0.1119], ["W", 0.975, 0.324, 0.0573], ["S", 0.6414, 0.9908, 0.0009], ["S", 0.6418, 0.9905, 0.1145], ["O", 0.2744, 0.3587, 0.6817], ["O", 0.818, 0.408, 0.8386], ["O", 0.68, 0.8214, 0.4201], ["Ta", 0.9623, 0.9364, 0.4663], ["O", 0.4524, 0.9936, 0.5622], ["Ta", 0.4417, 0.1831, 0.7074], ["Ta", 0.5978, 0.2198, 0.8245], ["O", 0.5841, 0.7119, 0.3414], ["O", 0.4937, 0.5987, 0.6333], ["O", 0.8671, 0.477, 0.7021], ["Ta", 0.6618, 0.4441, 0.2867], ["O", 0.1184, 0.9339, 0.4864], ["O", 0.9976, 0.0903, 0.4236], ["O", 0.254, 0.1711, 0.8543], ["O", 0.7801, 0.6198, 0.3237], ["N", 0.9773, 0.5184, 0.6049], ["O", 0.4418, 0.9197, 0.9153], ["Ta", 0.697, 0.5032, 0.73], ["Ta", 0.1383, 0.1738, 0.5571], ["O", 0.579, 0.759, 0.5376], ["O", 0.6125, 0.3286, 0.4628], ["O", 0.0456, 0.094, 0.6228], ["O", 0.7264, 0.5491, 0.5878], ["Ta", 0.0846, 0.9616, 0.6454], ["O", 0.9816, 0.9138, 0.7043], ["O", 0.3747, 0.1665, 0.3973], ["Ta", 0.2826, 0.9529, 0.5328], ["Ta", 0.0759, 0.6821, 0.7423], ["Ta", 0.5591, 0.3926, 0.6083], ["O", 0.9354, 0.8262, 0.4059], ["Ta", 0.8914, 0.3544, 0.3433], ["O", 0.9976, 0.2715, 0.3144], ["O", 0.6919, 0.5971, 0.42], ["Ta", 0.2272, 0.0059, 0.8213], ["O", 0.3772, 0.3877, 0.4085], ["Ta", 0.4205, 0.2982, 0.4613], ["O", 0.123, 0.5145, 0.4813], ["N", 0.7136, 0.4508, 0.2185], ["O", 0.3848, 0.6047, 0.7418], ["O", 0.1318, 0.3329, 0.5782], ["O", 0.6274, 0.2835, 0.7596], ["N", 0.5487, 0.4821, 0.7751], ["N", 0.4019, 0.8348, 0.6342], ["O", 0.3878, 0.103, 0.4815], ["Ta", 0.2877, 0.4566, 0.6202], ["Ta", 0.1887, 0.4238, 0.7279], ["Ta", 0.5156, 0.7629, 0.6028], ["Ta", 0.9288, 0.6318, 0.5681], ["O", 0.1258, 0.7508, 0.6767], ["O", 0.9793, 0.0656, 0.5219], ["O", 0.557, 0.5534, 0.264], ["O", 0.571, 0.2381, 0.5934], ["Ta", 0.4337, 0.6033, 0.2914], ["O", 0.1213, 0.5496, 0.7619], ["N", 0.4224, 0.6831, 0.4543], ["O", 0.0376, 0.5427, 0.326], ["Ta", 0.9299, 0.3852, 0.6596], ["N", 0.3138, 0.617, 0.5717], ["O", 0.6677, 0.9514, 0.6142], ["Ta", 0.5769, 0.0633, 0.6228], ["Ta", 0.3811, 0.3452, 0.8188], ["Ta", 0.2682, 0.662, 0.5037], ["O", 0.4716, 0.3033, 0.3073], ["O", 0.197, 0.8463, 0.7757], ["N", 0.7426, 0.3339, 0.3052], ["N", 0.8951, 0.649, 0.7724], ["N", 0.1717, 0.5162, 0.6602], ["Ta", 0.2105, 0.6906, 0.6213], ["Ta", 0.8811, 0.8155, 0.7616], ["Ta", 0.1937, 0.7252, 0.3274], ["N", 0.3499, 0.6962, 0.34], ["O", 0.1905, 0.9034, 0.8819], ["N", 0.3807, 0.6673, 0.2327], ["O", 0.4881, 0.7982, 0.8205], ["Ta", 0.492, 0.7854, 0.3928], ["O", 0.801, 0.7867, 0.496], ["O", 0.8741, 0.4456, 0.4032], ["O", 0.842, 0.9332, 0.3337], ["O", 0.2698, 0.0782, 0.6732], ["O", 0.5152, 0.4874, 0.4949], ["N", 0.1675, 0.7549, 0.5562], ["O", 0.3472, 0.1695, 0.7707], ["O", 0.433, 0.044, 0.8276], ["Ta", 0.3257, 0.2812, 0.3487], ["O", 0.2253, 0.3363, 0.7817], ["O", 0.7123, 0.7927, 0.7871], ["O", 0.305, 0.4218, 0.3145], ["O", 0.2132, 0.7923, 0.268], ["N", 0.5604, 0.3744, 0.6783], ["O", 0.2952, 0.8424, 0.4727], ["Ta", 0.578, 0.9374, 0.8693], ["N", 0.8874, 0.5758, 0.5014], ["O", 0.8315, 0.1811, 0.383], ["O", 0.5331, 0.3252, 0.8561], ["O", 0.7382, 0.6745, 0.7063], ["O", 0.684, 0.8886, 0.9014], ["Ta", 0.3497, 0.9817, 0.4187], ["O", 0.6999, 0.1345, 0.8509], ["O", 0.9768, 0.8063, 0.6042], ["Ta", 0.5105, 0.6497, 0.7916], ["O", 0.2048, 0.8636, 0.375], ["O", 0.142, 0.1424, 0.3403], ["N", 0.4979, 0.9616, 0.3976], ["O", 0.3707, 0.3422, 0.5901], ["O", 0.0321, 0.945, 0.8026], ["O", 0.4134, 0.5206, 0.8452], ["O", 0.9974, 0.3026, 0.7109], ["O", 0.2617, 0.2448, 0.5006], ["O", 0.7772, 0.2235, 0.6356], ["Ta", 0.6005, 0.6819, 0.4789], ["Ta", 0.9511, 0.1167, 0.3583], ["N", 0.5201, 0.0776, 0.6866], ["Ta", 0.774, 0.7509, 0.3663], ["O", 0.2152, 0.0444, 0.5765], ["Ta", 0.7781, 0.4938, 0.4471], ["H", 0.6869, 0.4997, 0.1929], ["H", 0.406, 0.6546, 0.198], ["H", 0.7666, 0.4068, 0.2035], ["H", 0.3234, 0.7173, 0.2328], ["H", 0.8933, 0.3873, 0.8346], ["H", 0.1612, 0.9305, 0.9114], ["H", 0.8483, 0.4986, 0.8223], ["H", 0.3557, 0.9168, 0.9043]]}, "structure_after_r2scan": {"lattice_angstrom": [[10.97, 0.0, 0.0], [-5.485, 9.5, 0.0], [0.0, 0.0, 27.272]], "sites_fractional": [["W", 0.0782, 0.5867, 0.0554], ["S", 0.7441, 0.2525, 0.9979], ["S", 0.7453, 0.2546, 0.1129], ["W", 0.2451, 0.92, 0.0555], ["S", 0.9119, 0.5871, 0.9975], ["S", 0.9117, 0.5871, 0.1123], ["W", 0.0783, 0.0875, 0.0551], ["S", 0.7451, 0.7547, 0.9977], ["S", 0.7449, 0.7523, 0.1131], ["W", 0.2448, 0.42, 0.0551], ["S", 0.9105, 0.0862, 0.9978], ["S", 0.9126, 0.0876, 0.1132], ["W", 0.4112, 0.7536, 0.0559], ["S", 0.0778, 0.42, 0.9978], ["S", 0.0783, 0.4199, 0.1129], ["W", 0.4109, 0.2534, 0.0549], ["S", 0.0786, 0.9204, 0.9977], ["S", 0.078, 0.9205, 0.1126], ["W", 0.5786, 0.5872, 0.0549], ["S", 0.2446, 0.2538, 0.9973], ["S", 0.2448, 0.2536, 0.1126], ["W", 0.7456, 0.9202, 0.0561], ["S", 0.4116, 0.5878, 0.9977], ["S", 0.4118, 0.5861, 0.1126], ["W", 0.5779, 0.087, 0.056], ["S", 0.2442, 0.7526, 0.9983], ["S", 0.2442, 0.7533, 0.1134], ["W", 0.7446, 0.4203, 0.0549], ["S", 0.4119, 0.0869, 0.9979], ["S", 0.4107, 0.0873, 0.113], ["W", 0.9112, 0.7534, 0.0551], ["S", 0.578, 0.4204, 0.9972], ["S", 0.5771, 0.4196, 0.1121], ["W", 0.9114, 0.2532, 0.0554], ["S", 0.5795, 0.9205, 0.9998], ["S", 0.5783, 0.9202, 0.1138], ["O", 0.2909, 0.3796, 0.6828], ["O", 0.8234, 0.4259, 0.8409], ["O", 0.7029, 0.8415, 0.4211], ["Ta", 0.9886, 0.9593, 0.4671], ["O", 0.4784, 0.0133, 0.5624], ["Ta", 0.462, 0.204, 0.7082], ["Ta", 0.6079, 0.2375, 0.8259], ["O", 0.6077, 0.7417, 0.3414], ["O", 0.5124, 0.6154, 0.6337], ["O", 0.8909, 0.5043, 0.7027], ["Ta", 0.6859, 0.4672, 0.2874], ["O", 0.1453, 0.9547, 0.4858], ["O", 0.02, 0.1126, 0.4244], ["O", 0.2629, 0.1888, 0.8533], ["O", 0.7987, 0.6396, 0.3263], ["N", 0.9937, 0.5404, 0.6049], ["O", 0.4269, 0.9114, 0.9146], ["Ta", 0.7094, 0.5238, 0.7312], ["Ta", 0.1652, 0.1971, 0.5578], ["O", 0.6049, 0.7784, 0.5397], ["O", 0.6389, 0.3513, 0.4601], ["O", 0.0709, 0.1164, 0.6236], ["O", 0.7443, 0.5698, 0.5871], ["Ta", 0.1056, 0.9808, 0.6457], ["O", 0.9971, 0.9268, 0.7034], ["O", 0.3933, 0.1843, 0.3986], ["Ta", 0.3082, 0.9747, 0.5334], ["Ta", 0.0853, 0.6992, 0.7404], ["Ta", 0.5765, 0.4131, 0.6079], ["O", 0.958, 0.8468, 0.4067], ["Ta", 0.9194, 0.3814, 0.3424], ["O", 0.0287, 0.3002, 0.3158], ["O", 0.713, 0.6205, 0.4215], ["Ta", 0.2351, 0.0243, 0.82], ["O", 0.4059, 0.4104, 0.4084], ["Ta", 0.4467, 0.3189, 0.461], ["O", 0.1491, 0.5377, 0.4814], ["N", 0.7419, 0.4909, 0.2192], ["O", 0.3984, 0.6234, 0.7405], ["O", 0.1504, 0.3532, 0.5779], ["O", 0.6404, 0.3013, 0.7605], ["N", 0.5582, 0.4992, 0.7743], ["N", 0.4195, 0.851, 0.6354], ["O", 0.4165, 0.1243, 0.4824], ["Ta", 0.3035, 0.4749, 0.6206], ["Ta", 0.2028, 0.4429, 0.7288], ["Ta", 0.5364, 0.7816, 0.6037], ["Ta", 0.9444, 0.6529, 0.5679], ["O", 0.1438, 0.7732, 0.6754], ["O", 0.0063, 0.0874, 0.5226], ["O", 0.5782, 0.5743, 0.2666], ["O", 0.5887, 0.2591, 0.593], ["Ta", 0.4559, 0.6247, 0.2932], ["O", 0.1386, 0.5739, 0.7609], ["N", 0.4503, 0.7046, 0.4565], ["O", 0.0619, 0.5703, 0.3228], ["Ta", 0.9488, 0.408, 0.6599], ["N", 0.3368, 0.6363, 0.5727], ["O", 0.6867, 0.9704, 0.6168], ["Ta", 0.599, 0.0854, 0.6235], ["Ta", 0.393, 0.3638, 0.8191], ["Ta", 0.2936, 0.683, 0.5047], ["O", 0.4969, 0.3228, 0.3081], ["O", 0.2032, 0.8651, 0.7735], ["N", 0.7702, 0.3591, 0.3035], ["N", 0.905, 0.668, 0.7736], ["N", 0.1835, 0.5323, 0.6589], ["Ta", 0.2293, 0.7113, 0.6212], ["Ta", 0.8914, 0.8343, 0.7612], ["Ta", 0.2202, 0.7499, 0.3298], ["N", 0.368, 0.7074, 0.3445], ["O", 0.1941, 0.9135, 0.8785], ["N", 0.4037, 0.6915, 0.2354], ["O", 0.4934, 0.8182, 0.8174], ["Ta", 0.5149, 0.8072, 0.3939], ["O", 0.8276, 0.8105, 0.4968], ["O", 0.9045, 0.4744, 0.4022], ["O", 0.8671, 0.9572, 0.3345], ["O", 0.2901, 0.0967, 0.6736], ["O", 0.5412, 0.5067, 0.4964], ["N", 0.1934, 0.7762, 0.5563], ["O", 0.3594, 0.1895, 0.7704], ["O", 0.4408, 0.0612, 0.8275], ["Ta", 0.3499, 0.3017, 0.3486], ["O", 0.2343, 0.3549, 0.7826], ["O", 0.7224, 0.8106, 0.7871], ["O", 0.3278, 0.4404, 0.3146], ["O", 0.2592, 0.831, 0.2725], ["N", 0.5805, 0.3936, 0.6776], ["O", 0.3223, 0.864, 0.4741], ["Ta", 0.5727, 0.9487, 0.8697], ["N", 0.9111, 0.5991, 0.501], ["O", 0.8553, 0.2061, 0.3819], ["O", 0.5394, 0.3406, 0.8568], ["O", 0.749, 0.6931, 0.7065], ["O", 0.6768, 0.8944, 0.8996], ["Ta", 0.3725, 0.0019, 0.4197], ["O", 0.7013, 0.1489, 0.855], ["O", 0.9979, 0.8296, 0.6022], ["Ta", 0.5207, 0.6711, 0.7916], ["O", 0.2215, 0.8797, 0.379], ["O", 0.1651, 0.1628, 0.3408], ["N", 0.5215, 0.9834, 0.3979], ["O", 0.3834, 0.3565, 0.5921], ["O", 0.0412, 0.9657, 0.8021], ["O", 0.4264, 0.5402, 0.8446], ["O", 0.0112, 0.3232, 0.7116], ["O", 0.2874, 0.2648, 0.5009], ["O", 0.7967, 0.2453, 0.6356], ["Ta", 0.6254, 0.7017, 0.4799], ["Ta", 0.9765, 0.141, 0.359], ["N", 0.5399, 0.0984, 0.687], ["Ta", 0.7963, 0.7756, 0.3675], ["O", 0.2387, 0.0639, 0.5767], ["Ta", 0.8041, 0.5181, 0.4458], ["H", 0.72, 0.5493, 0.1961], ["H", 0.4188, 0.6703, 0.2004], ["H", 0.8007, 0.4547, 0.2034], ["H", 0.3546, 0.7498, 0.2368], ["H", 0.9004, 0.4071, 0.8436], ["H", 0.1468, 0.9223, 0.9072], ["H", 0.859, 0.5177, 0.8248], ["H", 0.3432, 0.9131, 0.9028]]}, "definitions": "The barrier for holes is the channel's valence edge less the insulator's, and that for electrons is the insulator's conduction edge less the channel's. By our own rule, the glass's valence edge passes over one filled level for every 20 anions, which in oxides usually puts it 0.2 to 0.7 eV under the highest, and with nitrogen can put it further. Its conduction edge passes over up to as many empty levels that are spread over fewer than ten atoms.", "run_times": ["r²SCAN and HSE06 on the channel in our DFT code, 2 runs (3 to 12 atoms): 22 to 28 s each on 16 vCPUs (AMD EPYC, Intel Xeon).", "melt, quench and vibrations of the glass with PET-MAD, 6 runs (98 atoms): 875 to 1,927 s each on 4 vCPUs (AMD EPYC, Intel Xeon).", "r²SCAN relaxation of the glass in our DFT code, 6 runs (98 atoms): 231 to 606 s each on 16 vCPUs (AMD EPYC, Intel Xeon).", "levels of the glass in our DFT code, once with HSE06 and twice with dielectric-dependent PBE0, 6 runs (98 atoms): 158 to 317 s each on 16 vCPUs (AMD EPYC).", "melt and quench of the film with PET-MAD, 16 runs (123 atoms): 1,409 to 2,409 s each on 4 vCPUs (AMD EPYC).", "relaxation of the sheet on the film with PET-MAD and D3, 16 runs (159 atoms): 415 to 736 s each on 4 vCPUs (AMD EPYC).", "r²SCAN+rVV10 relaxation of the stack in our DFT code, 16 runs (159 atoms): 61 to 128 s each on 16 vCPUs (AMD EPYC, Intel Xeon)."]}